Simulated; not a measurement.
{"formula": "Ba2Ag3AuZn4", "space_group": "P-4m2", "property": "relaxed structure and formation energy", "method": {"name": "r²SCAN", "program": "our DFT code", "known_error": "On alloys and other crystals with few anions or none in our tests, it missed measured formation enthalpies by 0.05 eV per atom and volumes by 1.5% on average. Its competing phases and elements may have used any of our builds. Put on one zero, their energies agreed within 0.13 meV per atom in nine of ten, but about one magnetic run in fifty ended in another state."}, "notes": ["A learned potential took the relaxation's first steps, and DFT finished it. No distortion of lower symmetry was looked for, except any that an order of spins or orbitals brings, so the crystal may be unstable against one.", "The values with spin–orbit coupling rest on a further run, with no atom moved. All the others leave it out.", "The hull is built from a list of measured and predicted phases of these elements, in the same method. Most of those were relaxed by a learned potential and then loosely by DFT, which in a few left the potential's cell as it was.", "In our tests the cohesive energies of 22 transition metals missed by 0.4 eV per atom on average, and a compound carries its elements' errors in proportion.", "The states at the Fermi level are averaged over about 0.1 eV.", "A label such as Ag1 counts that element's sites, in the structure's order.", "The formation energy is relative to bcc Ba, fcc Ag, fcc Au and hcp Zn.", "Our list of phases has no other structure of this formula, so none was compared."], "structure": {"cell": {"a": 4.789, "c": 10.069}, "sites": [["Ba", "2g", 0, 0.5, 0.2464], ["Ag", "1a", 0, 0, 0], ["Ag", "2g", 0, 0.5, 0.6185], ["Au", "1b", 0.5, 0.5, 0], ["Zn", "1c", 0.5, 0.5, 0.5], ["Zn", "1d", 0, 0, 0.5], ["Zn", "2g", 0, 0.5, 0.8846]], "relaxed_in": "r²SCAN", "before_relaxation": {"source": "a calculated one from the Alexandria database", "space_group": "P-4m2", "cell": {"a": 4.812, "c": 10.355}, "sites": [["Ba", "2g", 0, 0.5, 0.2473], ["Ag", "1a", 0, 0, 0], ["Ag", "2g", 0, 0.5, 0.6223], ["Au", "1b", 0.5, 0.5, 0], ["Zn", "1c", 0.5, 0.5, 0.5], ["Zn", "1d", 0, 0, 0.5], ["Zn", "2g", 0, 0.5, 0.8816]]}}, "values": {"formation_energy_eV_per_atom": -0.28, "energy_above_hull_meV_per_atom": 55, "cohesive_energy_eV_per_atom": 2.48, "band_gap_eV": 0.0, "states_at_fermi_level_per_eV_per_atom": 0.42, "unenhanced_sommerfeld_coefficient_mJ_per_K2_per_mol_of_atoms": 0.98, "density_g_per_cm3": 7.6, "volume_Å3_per_atom": 23.1, "magnetic_order": "none", "formation_energy_with_spin_orbit_eV_per_atom": -0.281, "band_gap_with_spin_orbit_eV": 0.0, "states_at_fermi_level_with_spin_orbit_per_eV_per_atom": 0.42, "dimensions_of_bonding": 3, "is_polar": false, "nearest_neighbours_Å": {"Ag–Zn": 2.66, "Au–Zn": 2.66, "Ba–Ag": 3.45}, "neighbours": {"Ba": "7 Ag (2 at 3.45, 4 at 3.65 and 1 at 3.75 Å), 2 Au at 3.45 Å and 9 Zn (4 at 3.50, 4 at 3.63 and 1 at 3.64 Å)", "Ag1": "4 Zn at 2.66 Å, 4 Au at 3.39 Å and 4 Ba at 3.45 Å", "Ag2": "5 Zn at 2.68 Å and 5 Ba (4 at 3.65 and 1 at 3.75 Å)", "Au": "4 Zn at 2.66 Å, 4 Ag at 3.39 Å and 4 Ba at 3.45 Å", "Zn1 and Zn2": "4 Ag at 2.68 Å, 4 Zn at 3.39 Å and 4 Ba at 3.50 Å", "Zn3": "3 Ag (2 at 2.66 and 1 at 2.68 Å), 2 Au at 2.66 Å and 5 Ba (4 at 3.63 and 1 at 3.64 Å)"}, "lowest_mixture_of_other_formulas": [{"formula": "BaZn13", "space_group": "Fm-3c", "share_of_atoms": 0.329, "formation_energy_eV_per_atom": -0.216, "structure_is_from": "the Materials Project"}, {"formula": "BaAg3Zn2", "space_group": "Cmcm", "share_of_atoms": 0.282, "formation_energy_eV_per_atom": -0.225, "structure_is_from": "OQMD"}, {"formula": "Ba3Ag4Au2", "space_group": "C2/m", "share_of_atoms": 0.265, "formation_energy_eV_per_atom": -0.485, "structure_is_from": "Alexandria"}, {"formula": "BaAgAu", "space_group": "P-6m2", "share_of_atoms": 0.123, "formation_energy_eV_per_atom": -0.58, "structure_is_from": "OQMD"}], "energy_above_that_mixture_meV_per_atom": 55}, "repeats": [{"of": "relaxation and ground state", "report": ["VASP relaxed Ba₂Ag₃AuZn₄ again in r²SCAN, from our DFT code's structure but with its own starting spins, with VASP's own PAW files and energies of the elements. Our DFT code's values are in brackets.", "It has space group P-4m2, with a = 4.772 Å (4.789 Å), c = 10.146 Å (10.069 Å), and no atom shifted by more than 0.011 Å within the cell.", "Formation energy: −0.281 eV per atom (−0.280).", "Volume: 23.10 Å³ per atom (23.10).", "Gap: 0.00 eV (0.00)."], "run_times": {"this_calculation": ["The learned potential PET-OMat, finite-difference Hessian to precondition DFT's relaxation, 2 runs (10 atoms): 8 to 9 s each on 4 vCPUs (AMD EPYC)."]}}], "notes_on_the_results": {"notes": ["No lower state came from starting with parallel spins."]}, "run_times": {"relaxation_and_ground_state": ["The learned potential PET-MAD, first guess at the structure, which DFT may not use (10 atoms): 10 s on 4 vCPUs (AMD EPYC).", "Our DFT code, r²SCAN single point, 5 runs (10 atoms): from 12 s (144 k-points, light settings) to 26 s (384 k-points) on 4 vCPUs (AMD EPYC), summing to 1.7 min.", "Our DFT code, r²SCAN relaxation, 2 runs (10 atoms, 5 steps): 17 s (192 k-points) and 21 s (384 k-points) on 16 vCPUs (AMD EPYC).", "Our DFT code, r²SCAN single point with band energies (10 atoms, 192 k-points, bands at 121 k-points): 22 s on 16 vCPUs (AMD EPYC).", "Our DFT code, r²SCAN single point with density of states (10 atoms, 72 k-points, 576-point k-mesh for the density of states): 31 s on 4 vCPUs (AMD EPYC).", "Our DFT code, r²SCAN+SOC single point with density of states (10 atoms, 72 k-points, 576-point k-mesh for the density of states): 35 s on 16 vCPUs (AMD EPYC).", "Together these used 35 vCPU-minutes."]}}